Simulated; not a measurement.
{"formula": "Rb3FeBr5", "space_group": "Ibam", "property": "electric field gradients and quadrupole couplings", "method": {"name": "r²SCAN+U+rVV10 (U = 2.5 eV on Fe)", "program": "dft", "known_error": "In our tests on 74 crystals, none a known magnet or with a U, 83 quadrupole couplings lay typically 10% from the measured ones, but small ones can be far off, and in four salts with nearly degenerate d orbitals Fe's Mössbauer splittings were mostly 1.6 to 3 times too large."}, "notes": ["The gradients are for atoms at rest. Vzz is the tensor's principal value of largest size. A coupling is the size of eQVzz/h, for the isotope's tabulated quadrupole moment Q (Stone, IAEA, INDC(NDS)-0833, 2021). A site's number counts its element's sites in the structure's order.", "The gradients are those of the magnetic state, whose order, uneven filling of the orbitals or slight distortion can give a site a gradient or an asymmetry that the structure's symmetry forbids. Where it makes a site's atoms differ, the largest is given. An NQR line leaves out the hyperfine field of that order, which would split it.", "The remaining notes are on the crystal's structure and ground state.", "In our tests on five chlorides and bromides, the gap in r²SCAN with a U was up to 1.5 eV too narrow.", "r²SCAN+U+rVV10 can choose the wrong magnetic order, or give one to a crystal that really has none.", "With a U, an order of the d orbitals can distort a crystal far more than it really does."], "caution": "The crystal's structure or ground state is in some doubt; see the notes after the results.", "structure": {"cell": {"a": 8.98, "b": 9.099, "c": 15.006}, "sites": [["Rb", "4a", 0, 0, 0.25], ["Rb", "8j", 0.1551, 0.3452, 0], ["Fe", "4b", 0.5, 0, 0.25], ["Br", "4c", 0, 0, 0], ["Br", "16k", 0.1492, 0.3457, 0.3491]], "relaxed_in": "r²SCAN+U+rVV10 (U = 2.5 eV on Fe)", "starting_structure": "a calculated one from the Alexandria database"}, "values": {"sites": {"Rb1": {"Vzz_1e21_V_per_m2": -1.39, "asymmetry": 0.23, "isotope": "87Rb", "quadrupole_coupling_size_MHz": 4.49, "highest_NQR_line_MHz": 2.26}, "Rb2": {"Vzz_1e21_V_per_m2": -3.75, "asymmetry": 0.19, "isotope": "87Rb", "quadrupole_coupling_size_MHz": 12.1, "highest_NQR_line_MHz": 6.08}, "Fe": {"Vzz_1e21_V_per_m2": 20.0, "asymmetry": 0.09}, "Br1": {"Vzz_1e21_V_per_m2": 1.18, "asymmetry": 0.36, "Vzz_axis": "along c (towards a neighbouring Rb)", "isotope": "79Br", "quadrupole_coupling_size_MHz": 8.83, "highest_NQR_line_MHz": 4.51}, "Br2": {"Vzz_1e21_V_per_m2": 15.3, "asymmetry": 0.18, "Vzz_axis": "towards a neighbouring Fe", "isotope": "79Br", "quadrupole_coupling_size_MHz": 114, "highest_NQR_line_MHz": 57.3}}}, "ground_state": {"method": "r²SCAN+U+rVV10", "program": "dft", "energy_above_hull_meV_per_atom": 2, "magnetic_order": "antiferromagnetic", "kind_of_order_is_decided_in_this_method": false}, "notes_on_the_results": {"notes": ["By Löwdin's projections, Br1's p orbital along the axis of Vzz holds 1.94 electrons, and the two across it 1.93 each on average; Br2's p orbital along the axis of Vzz holds 1.80 electrons, and the two across it 1.94 each on average. These counts move charge from anions to cations, so they compare only between sites with like neighbours, and to about 0.03 electron. In our tests an imbalance of under 0.2 electron followed the gradient poorly.", "The remaining notes are on the crystal's structure and ground state.", "The crystal's relaxation began in space group I4/mcm with 18 atoms in the primitive cell, and didn't keep that symmetry.", "The magnetic order is undecided, since the lowest states are too close to rank with confidence.", "The gap depends on the order: in r²SCAN+U+rVV10 and on the same k-points, another state, with a net moment of 4.0 μB per formula unit, has a gap that is 0.10 eV narrower.", "The electrons with a U may settle in several states, and this is the lowest that a search found in this cell."]}, "run_times": {"this_property": ["r²SCAN+U+rVV10 single point with electric field gradients (18 atoms, 72 k-points, spin-polarised): 74 s on 16 vCPUs (Intel Xeon).", "r²SCAN+U+rVV10 single point (18 atoms, 72 k-points, spin-polarised): 82 s on 16 vCPUs (Intel Xeon).", "Together these used 42 vCPU-minutes."]}}